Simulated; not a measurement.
{"guest": "O", "face": "θ-CuAl₂(001)", "about": "O in place of Cu, from the face inwards. That bears on whether it gathers at the face of a growing film of CuAl2, or is buried in it. The face was cut from the crystal with a = 6.04, c = 4.87 Å, with Al outermost.", "method": "Plane-wave PAW DFT in VASP 6.6.1, with its usual datasets at 450 eV. rev-vdW-DF2 made the structures, from the proposals of the learned potential PET-MAD. RPBE, BEEF-vdW and r²SCAN+rVV10 are single points on those, with all lengths scaled to each one's own lattice. The face is an ideal one, in a small cell with no other defect, and energies are electronic unless they say otherwise. The slab is Al48Cu20, 11.9 Å thick with its lowest 24 atoms held, in a cell of 0.73 nm² by 25.7 Å. Its k-mesh is 3×3 for structures and 4×4 shifted for energies, which are extrapolated from a Gaussian smearing of 0.2 eV, and have a dipole correction. The slab's runs have no spin, and each state was tested for a magnet from one start in rev-vdW-DF2. Against rev-vdW-DF2's, lengths are +1.1% in RPBE, +0.4% in BEEF-vdW, -1.1% in r²SCAN+rVV10. The guest is counted from H2O less H2, in the gas, and the atom that it replaces from solid Cu, which needn't be in equilibrium with this compound.", "search": "One Cu atom was replaced in each of 2 of its planes. At each site, PET-MAD relaxed 32 starts up to 1.5 Å off the site, and DFT the lowest one or two that stayed within 2.4 Å of it and left the other atoms on theirs. Any structure in which whole planes of the film had slid was set aside, even if lower, since these values are for the unfaulted film. The guest may be lower between the atoms, on top of the face, or where a neighbour has filled the site, none of which is sought here, and nor is any barrier.", "known_errors": ["Our check against measurements, mostly quoted ones, had only lone atoms in pure metals, with no halogen and only two on a lattice site. It added the interstitials' zero-point energies. For the deepest H's energy against the enthalpy of solution in the bulk, in 14 cases (H), rev-vdW-DF2 was off by a mean 0.11 eV (24% of their mean size), and by 21% in the changes between them, which met our mark. The first figure is 42% in RPBE, 52% in BEEF-vdW and 23% in r²SCAN+rVV10. For the face's state against the deepest, beside the enthalpy of segregation, in 15 cases (C, S, Si and H), rev-vdW-DF2 was off by a mean 0.29 eV (23% of their mean size), and by 56% in the changes between them, which missed our mark. The first figure is 25% in RPBE, 25% in BEEF-vdW and 30% in r²SCAN+rVV10. Those on a lattice site were off by 0.70 eV (50%) and 0.75 eV (79%), against measurements that we had marked beforehand as weak.", "In random samples, the differences between a case's states and tops moved by a mean 0.01 eV (1% of their mean size) and at most 0.10 eV, in 174 cases, with two more k-points each way in rev-vdW-DF2. Lone atoms' formation energies then moved by a mean 0.01 eV (1% of their mean size) and at most 0.14 eV, in 171 cases. The Bader charges' grid wasn't tested.", "Our DFT code, a second code with its own datasets, differed on the energies between states and tops by a mean 0.02 eV (1% of their mean size) and at most 0.14 eV, in 122 cases, and in r²SCAN+rVV10 by a mean 0.02 eV (1% of their mean size) and at most 0.15 eV, in 122 cases. It didn't repeat the formation energies.", "On lattice sites, a larger slab moved those differences in rev-vdW-DF2 by a mean 0.11 eV (13% of their mean size) and at most 0.53 eV, in 18 cases, and the formation energies by a mean 0.09 eV (5% of their mean size) and at most 0.59 eV, in 20 cases.", "Between the atoms, a larger slab moved those differences in rev-vdW-DF2 by a mean 0.08 eV (4% of their mean size) and at most 0.37 eV, in 9 cases, and the formation energies by a mean 0.05 eV (4% of their mean size) and at most 0.20 eV, in 9 cases.", "With three times the starts, on the same potential, 1 of 119 states and 1 of 15 tops were new or over 0.05 eV lower."], "sites": [{"site_under_the_outermost_atoms_Å": 1.0, "the_guest_lies": "beside or over the vacancy, rather than in it", "formation_energy_eV": {"rev-vdW-DF2": -1.12, "RPBE": -0.65, "BEEF-vdW": -1.1, "r²SCAN+rVV10": -1.07, "range": "0.47 eV, 48% of their mean size", "signs": "agree"}, "energy_over_that_at_3.5_Å_eV": {"rev-vdW-DF2": -1.24, "RPBE": -1.32, "BEEF-vdW": -1.39, "r²SCAN+rVV10": -1.4, "range": "0.16 eV, 12% of their mean size", "signs": "agree"}, "in_rev-vdW-DF2": {"move_off_the_site_Å": 1.7, "height_over_the_clean_face's_outermost_atoms_Å": 0.52, "nearest_neighbours_Å": {"Al": [1.86, 1.86, 1.86]}, "bader_charge_e": -1.75, "largest_move_of_a_film_atom_Å": 1.09, "it_and_its_neighbours_Å": "O 0.00 0.00 0.52; Al -1.78 0.20 0.04; Al 0.51 -1.74 0.10; Al 1.30 1.19 -0.09"}}, {"site_under_the_outermost_atoms_Å": 3.5, "the_guest_lies": "beside or over the vacancy, rather than in it", "formation_energy_eV": {"rev-vdW-DF2": 0.12, "RPBE": 0.67, "BEEF-vdW": 0.28, "r²SCAN+rVV10": 0.33, "range": "0.55 eV, 157% of their mean size", "signs": "agree"}, "in_rev-vdW-DF2": {"move_off_the_site_Å": 1.62, "height_over_the_clean_face's_outermost_atoms_Å": -3.24, "nearest_neighbours_Å": {"Al": [1.8, 1.82, 1.86]}, "bader_charge_e": -1.74, "largest_move_of_a_film_atom_Å": 0.21, "it_and_its_neighbours_Å": "O 0.00 0.00 -3.24; Al -0.63 0.35 -4.89; Al -0.66 -1.35 -2.22; Al 0.74 1.42 -2.30"}}], "doubts": ["Some of these results are doubtful; see the notes after them."], "notes_on_the_results": {"doubts": ["The state at 3.5 Å isn't the lowest that was found. A structure with the guest over 2.4 Å from the site lies 0.74 eV lower, in rev-vdW-DF2 on the structures' mesh, and such structures weren't sought for themselves."]}, "run_times": ["rev-vdW-DF2 single points on a crystal at several volumes in VASP, 2 runs (1 to 6 atoms): 406 to 532 s each on 16 vCPUs (AMD EPYC).", "RPBE single points on a crystal at several volumes in VASP, 2 runs (1 to 6 atoms): 24 to 125 s each on 16 vCPUs (AMD EPYC).", "BEEF-vdW single points on a crystal at several volumes in VASP, 2 runs (1 to 6 atoms): 333 to 625 s each on 16 vCPUs (AMD EPYC).", "r²SCAN+rVV10 single points on a crystal at several volumes in VASP, 2 runs (1 to 6 atoms): 81 to 693 s each on 16 vCPUs (AMD EPYC).", "a search with the learned potential PET-MAD, 3 runs (68 atoms): 65 to 120 s each on 16 vCPUs (AMD EPYC, Intel Xeon).", "rev-vdW-DF2 relaxation of a slab in VASP, with the learned potential PET-MAD choosing the steps, 5 runs (68 atoms): 748 to 1,262 s each on 16 vCPUs (AMD EPYC, Intel Xeon).", "rev-vdW-DF2 single point on a slab in VASP, with Bader's charges by critic2, 3 runs (68 atoms): 327 to 607 s each on 16 vCPUs (AMD EPYC).", "RPBE, BEEF-vdW and r²SCAN+rVV10 single points on a slab in VASP, 3 runs (68 atoms): 1,908 to 3,584 s each on 16 vCPUs (AMD EPYC).", "rev-vdW-DF2 test for spin in VASP, 3 runs (68 atoms): 1,587 to 7,129 s each on 16 vCPUs (AMD EPYC).", "rev-vdW-DF2 relaxation of a molecule, and its single points in four functionals, in VASP, 2 runs (2 to 3 atoms): 132 to 209 s each on 16 vCPUs (AMD EPYC)."]}